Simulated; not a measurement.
{"formula": "MgNb4VO12", "space_group": "P1", "property": "relaxed structure and formation energy", "method": {"name": "r²SCAN+U (U = 1 eV on V)", "program": "dft", "known_error": "On oxides and halides with a U in our tests, it missed measured formation enthalpies by 0.03 eV per atom and volumes by 1% on average. Its competing phases and elements may have used any of our builds. Put on one zero, their energies agreed within 0.13 meV per atom in nine of ten, but about one magnetic run in fifty ended in another state."}, "notes": ["A learned potential took the relaxation's first steps, and DFT finished it. No distortion of lower symmetry was looked for, except any that an order of spins or orbitals brings, so the crystal may be unstable against one.", "The hull is built from a list of measured and predicted phases of these elements, in the same method. Most of those were relaxed by a learned potential and then loosely by DFT, which in a few left the potential's cell as it was.", "The energies of the metals with a U, and of O₂, F₂ and Cl₂, each have a shift that is fitted to measured formation enthalpies.", "A label such as Nb1 counts that element's sites, in the structure's order.", "The formation energy is relative to hcp Mg, bcc Nb, V's fitted energy and O₂'s fitted energy.", "In our tests on oxides, the gap in r²SCAN with a U missed measured ones by 0.5 eV on average, and was about as often too wide as too narrow.", "r²SCAN+U can choose the wrong magnetic order, or give one to a crystal that really has none."], "values": {"formation_energy_eV_per_atom": -2.913, "energy_above_hull_meV_per_atom": 70, "band_gap_eV": 1.02, "density_g_per_cm3": 4.8, "volume_Å3_per_atom": 12.28, "magnetic_order": "antiferromagnetic", "kind_of_order_is_decided_in_this_method": true, "net_moment_μB_per_formula_unit": 0.0, "dimensions_of_bonding": 3, "is_polar": true, "nearest_neighbours_Å": {"Nb–O": 1.86, "Mg–O": 2.03, "V–O": 2.09}, "neighbours": {"Mg": "6 O at 2.03 to 2.13 Å [MgO₆ octahedron, angles 76 to 107°]", "Nb1, Nb2 and Nb4": "6 O (3 at 1.86 to 1.89 and 3 at 2.13 to 2.18 Å) [NbO₆ octahedron, uneven bonds, angles 76 to 100°]", "Nb3": "6 O at 1.89 to 2.13 Å [NbO₆ octahedron, uneven bonds, angles 76 to 99°]", "V": "6 O (4 at 2.09 and 2 at 2.10 Å) [VO₆ octahedron, angles 79 to 105°]", "O1, O2, O6, O9, O10 and O11": "2 Nb (1 at 1.86 to 1.89 and 1 at 2.11 to 2.18 Å) and 1 Mg at 2.03 to 2.13 Å", "O3, O4, O5, O7, O8 and O12": "2 Nb (1 at 1.88 to 1.90 and 1 at 2.13 to 2.17 Å) and 1 V at 2.09 to 2.10 Å"}, "shortest_distances_of_other_pairs_Å": {"Nb–V": 2.92, "Mg–Nb": 2.98, "Nb–Nb": 3.77}, "lowest_mixture_of_other_formulas": [{"formula": "MgNb2O6", "space_group": "Pbcn", "share_of_atoms": 0.5, "formation_energy_eV_per_atom": -3.091, "structure_is_from": "the Materials Project"}, {"formula": "Nb2VO6", "space_group": "P2_1/c", "share_of_atoms": 0.5, "formation_energy_eV_per_atom": -2.875, "structure_is_from": "our own calculations"}], "energy_above_that_mixture_meV_per_atom": 70}, "structure": {"cell": {"a": 5.225, "b": 5.56, "c": 7.637, "alpha": 85.09, "beta": 89.98, "gamma": 89.99}, "sites": [["Mg", "1a", 0.0013, 0.0003, 0.0003], ["Nb", "1a", 0.501, 0.0813, 0.7896], ["Nb", "1a", 0.5011, 0.0731, 0.2846], ["Nb", "1a", 0.9976, 0.574, 0.7896], ["Nb", "1a", 0.9985, 0.5818, 0.2924], ["V", "1a", 0.4981, 0.4876, 0.4947], ["O", "1a", 0.0873, 0.627, 0.0557], ["O", "1a", 0.1985, 0.9095, 0.7715], ["O", "1a", 0.2102, 0.317, 0.3602], ["O", "1a", 0.3143, 0.4275, 0.7385], ["O", "1a", 0.3188, 0.7931, 0.3708], ["O", "1a", 0.3619, 0.1081, 0.0562], ["O", "1a", 0.5943, 0.1249, 0.5515], ["O", "1a", 0.6899, 0.4132, 0.2656], ["O", "1a", 0.7197, 0.825, 0.8586], ["O", "1a", 0.818, 0.9309, 0.2348], ["O", "1a", 0.8202, 0.2922, 0.8763], ["O", "1a", 0.8633, 0.6095, 0.5581]], "relaxed_in": "r²SCAN+U (U = 1 eV on V)", "before_relaxation": {"source": "a calculated one from the Materials Project", "space_group": "P1", "cell": {"a": 5.316, "b": 5.662, "c": 7.771, "alpha": 85.1, "beta": 89.95, "gamma": 89.81}, "sites": [["Mg", "1a", 0, 0, 0], ["Nb", "1a", 0.499, 0.0804, 0.7896], ["Nb", "1a", 0.5008, 0.0718, 0.2838], ["Nb", "1a", 0.9967, 0.5721, 0.7901], ["Nb", "1a", 0.9996, 0.582, 0.2921], ["V", "1a", 0.5004, 0.4887, 0.4965], ["O", "1a", 0.0836, 0.6284, 0.0556], ["O", "1a", 0.1993, 0.9081, 0.7739], ["O", "1a", 0.2156, 0.3213, 0.3571], ["O", "1a", 0.313, 0.4273, 0.7397], ["O", "1a", 0.3221, 0.7936, 0.3701], ["O", "1a", 0.3598, 0.1071, 0.0573], ["O", "1a", 0.5887, 0.1231, 0.5523], ["O", "1a", 0.6966, 0.4092, 0.2688], ["O", "1a", 0.7214, 0.8275, 0.8575], ["O", "1a", 0.8172, 0.9311, 0.2339], ["O", "1a", 0.8204, 0.2925, 0.8762], ["O", "1a", 0.8668, 0.6099, 0.5589]]}}, "notes_on_the_results": {"notes": ["Through its 6 O, Mg shares a face with 1 Nb, edges with 3 Nb, and corners with 3 Nb. Through its 6 O, each Nb shares faces with 0 to 1 Mg and 0 to 1 V, edges with 0 to 2 Mg and 0 to 2 V, and corners with 0 to 2 Mg, 6 Nb (Nb–O–Nb 136 to 150°) and 0 to 2 V. Through its 6 O, V shares a face with 1 Nb, edges with 3 Nb, and corners with 3 Nb.", "Another structure of this formula, one from the Materials Project in space group P1 too, lies 5 meV per atom below the crystal, which counts as a tie, and its volume is about 2% smaller.", "Occupations of the d shells' natural orbitals, out of 1 for each spin, with U = 1 eV on V: V, majority 0.94 × 2, 0.84, 0.17 × 2 and minority 0.15 × 2, 0.05 × 3.", "Whether the band gap is direct is left open, since the calculated cell, of 36 atoms, is nearly 4 copies of a smaller one, whose bands it folds together."]}, "run_times": {"relaxation_and_ground_state": ["The learned potential PET-OMat, first guess at the structure, which DFT may not use (18 atoms): 14 s on 4 vCPUs (AMD EPYC).", "r²SCAN+U single point, 17 runs: from 11 s (18 atoms, 48 k-points, spin-polarised) to 1.8 min (36 atoms, 96 k-points, spin-polarised) on 16 vCPUs, summing to 8.7 min.", "r²SCAN+U relaxation (18 atoms, 90 k-points, spin-polarised, 7 steps): 39 s on 16 vCPUs (AMD EPYC).", "r²SCAN+U single point with band energies, 3 runs (36 atoms, 96 k-points, spin-polarised): from 1.8 min (bands at 30 k-points) to 2.7 min (bands at 107 k-points) on 16 vCPUs, summing to 6.4 min.", "Together these used 4.2 vCPU-hours."]}}